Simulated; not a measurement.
{"formula": "HfZr3Nb8", "space_group": "R3m", "property": "plasma frequency and Fermi velocity", "method": {"name": "r²SCAN", "program": "The DFT code and BoltzTraP2 26.3.1", "known_error": "In our tests on 28 metals, its plasma frequencies missed the measured ones by 13% in the median and were mostly too high, most of all in the magnets Fe and FeSn, at 1.7 and 2.6 times the measured."}, "notes": ["BoltzTraP2 interpolated the bands from 4925 irreducible k-points. The sums over the Fermi surface are at 300 K, without spin–orbit coupling. The plasma frequency is Drude's, unscreened. All electrons are taken to have one mean free path λ, which isn't calculated. Correlations that make electrons heavier are left out.", "These are the figures of the magnetic order that is given, and can change much with that order."], "caution": "The crystal's structure or ground state is in some doubt; see the notes after the results.", "structure": {"cell": {"a": 5.544, "c": 27.147}, "sites": [["Hf", "3a", 0, 0, 0], ["Zr", "3a", 0, 0, 0.1248], ["Zr", "3a", 0, 0, 0.5001], ["Zr", "3a", 0, 0, 0.6254], ["Nb", "3a", 0, 0, 0.3128], ["Nb", "3a", 0, 0, 0.8123], ["Nb", "9b", 0.1664, 0.8336, 0.8964], ["Nb", "9b", 0.1669, 0.8331, 0.3954]], "relaxed_in": "r²SCAN", "starting_structure": "a calculated one from the Alexandria database"}, "values": {"plasma_frequency_eV": 4.03, "rms_fermi_velocity_1e5_m_per_s": 2.66, "resistivity_times_mean_free_path_1e-16_ohm_m2": 8.91, "lowest_plasma_frequency_eV": 3.85, "highest_plasma_frequency_eV": 4.12, "resistivity_times_mean_free_path_along_best_axis_1e-16_ohm_m2": 8.57, "resistivity_times_mean_free_path_along_worst_axis_1e-16_ohm_m2": 9.7, "spin_polarisation_of_current_percent": 0}, "ground_state": {"method": "r²SCAN", "program": "dft", "energy_above_hull_meV_per_atom": 63, "magnetic_order": "ferromagnetic", "kind_of_order_is_decided_in_this_method": false}, "notes_on_the_results": {"notes": ["The plasma frequency is 4.12 eV in the ab plane and 3.85 along c, with a root mean square of 4.03.", "The resistivity times λ is 8.57 × 10⁻¹⁶ Ω m² in the ab plane and 9.70 along c, with a harmonic mean of 8.91.", "The mean plasma frequency is 2.84 eV for the majority spin and 2.86 eV for the minority spin, which add in squares. In these sums the two spins have 0.69 and 1.07 states per eV and atom, with root-mean-square velocities of 3.00 and 2.42 × 10⁵ m/s. With one relaxation time, the current's spin polarisation is 0%.", "The remaining notes are on the crystal's structure and ground state.", "The magnetic order is undecided, since the lowest states are too close to rank with confidence. DFT often gives a metal weak moments that the real one lacks, so this one's may not be real."]}, "run_times": {"this_property": ["r²SCAN single point with band energies, 22 runs (12 atoms, 392 k-points, spin-polarised): from 30 s (bands at 42 k-points) to 2.0 min (bands at 598 k-points) on 16 vCPUs (AMD EPYC), summing to 32 min.", "BoltzTraP2, band interpolation and Boltzmann transport, 5 runs (12 atoms): from 7 s (27 bands, 42 irreducible k-points) to 29 s (28 bands, 1,794 irreducible k-points) on 4 vCPUs (AMD EPYC), summing to 63 s.", "BoltzTraP2, band interpolation and Boltzmann transport (12 atoms, 28 bands, 4,925 irreducible k-points): 1.9 min on 32 vCPUs (Intel Xeon).", "Together these used 9.6 vCPU-hours."]}}